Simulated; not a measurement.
{"formula": "Cs3HI2", "space_group": "P-3m1", "property": "effective masses", "method": {"name": "r²SCAN+rVV10 without spin–orbit coupling or phonons, as the bare bands' conductivity masses, averaged over each edge's carriers at 300 K", "program": "The DFT code and BoltzTraP2 26.3.1", "known_error": "We have no test on bands as narrow as its holes', whose masses depend strongly on the functional, and whose real carriers often hop as small polarons, while in our tests the electrons' masses of 12 semiconductors were 8% off HSE06's."}, "notes": ["A carrier's mass is the harmonic mean over directions.", "The distance to the next band is the least at one k-point, among the states within 0.1 eV of the edge.", "Values are capped at 50 mₑ. A heavier mass is only rough, and the interpolation's noise can make it far too light.", "The remaining notes are on the crystal's structure and ground state.", "The gap in r²SCAN+rVV10 is typically 20 to 30% too narrow, by our tests."], "values": {"electron_mass_mₑ": 0.54, "electron_masses_by_direction_mₑ": {"in the ab plane": 0.56, "along c": 0.5}, "electron_density_of_states_mass_mₑ": 0.52, "effective_density_of_conduction_states_at_300_K_per_cm3": 9.4e+18, "conduction_bottom_at": "A", "distance_to_the_next_conduction_band_eV": 0.68, "hole_mass_mₑ": 21, "hole_masses_by_direction_mₑ": {"in the ab plane": 14, "along c": "over 50"}, "hole_density_of_states_mass_mₑ": 20, "effective_density_of_valence_states_at_300_K_per_cm3": 2.3e+21, "valence_top_at": "H", "distance_to_the_next_valence_band_eV": 1.13}, "structure": {"cell": {"a": 5.091, "c": 12.652}, "sites": [["Cs", "1a", 0, 0, 0], ["Cs", "2d", "1/3", "2/3", 0.378], ["H", "1b", 0, 0, 0.5], ["I", "2d", "1/3", "2/3", 0.8105]], "relaxed_in": "r²SCAN+rVV10", "starting_structure": "a calculated one from the Open Quantum Materials Database"}, "ground_state": {"method": "r²SCAN+rVV10", "program": "dft", "energy_above_hull_meV_per_atom": 58, "magnetic_order": "none"}, "notes_on_the_results": {"notes": ["Holes, whose edge lies at H: 14.2 mₑ in the ab plane and 450 along c, with a harmonic mean of 21.0. Their density-of-states mass, with all bands and valleys, is 20.1 mₑ. At the edge's own wavevector, the next band lies 1.52 eV lower. Among the states within 0.1 eV of the edge, that vertical distance falls to about 1.13 eV."]}, "run_times": {"this_property": ["r²SCAN+rVV10 single point with band energies (6 atoms, 50 k-points, bands at 31 k-points): 12 s on 4 vCPUs (Intel Xeon).", "r²SCAN+rVV10 single point with band energies, 4 runs (6 atoms, 50 k-points): from 5 s (bands at 108 k-points) to 11 s (bands at 320 k-points) on 16 vCPUs (Intel Xeon), summing to 37 s.", "BoltzTraP2, band interpolation and Boltzmann transport (6 atoms, 3 bands, 284 irreducible k-points): 3 s on 4 vCPUs (AMD EPYC).", "Together these used 11 vCPU-minutes."]}}